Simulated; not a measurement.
{"formula": "TiNbMnRh", "space_group": "P4mm", "property": "magnetic ordering temperature, exchange couplings and magnons", "method": {"name": "r²SCAN linear response, with a classical Monte Carlo", "program": "The DFT code and UppASD 6.0.2"}, "notes": ["The spins are turned slightly, with all the electrons free to relax, and the energy is mapped on E = −Σ J e·e over pairs of unit vectors, so a positive J favours parallel spins.", "The Curie–Weiss temperature is much rougher than an ordering temperature, and can have the wrong sign where couplings compete.", "A coupling's neighbours are the number of such pairs that an atom of its first site has, on average.", "The remaining notes are on the crystal's structure and ground state.", "r²SCAN can give a metal moments that are too large, or that the real one lacks, and can choose the wrong order."], "caution": "Some of these results are doubtful; see the notes after them.", "values": {"neel_temperature_K": 1210, "mean_field_temperature_K": 1600, "curie_weiss_temperature_K": 1430, "model_keeps_the_order": true, "magnon_bandwidth_meV": 480, "fastest_magnon_speed_km_per_s": 41, "slowest_magnon_speed_km_per_s": 21, "mean_spins_with_what_they_induce_μB": {"Mn": 2.16}, "chief_couplings": [{"pair": "Mn–Mn", "distance_Å": 2.93, "neighbours": 4, "spins": "parallel", "J_meV": 52.1}, {"pair": "Mn–Mn", "distance_Å": 4.15, "neighbours": 4, "spins": "parallel", "J_meV": 22.9}, {"pair": "Mn–Mn", "distance_Å": 5.87, "neighbours": 4, "spins": "parallel", "J_meV": 14.9}, {"pair": "Mn–Mn", "distance_Å": 6.56, "neighbours": 8, "spins": "parallel", "J_meV": 3.3}, {"pair": "Mn–Mn", "distance_Å": 7.1, "neighbours": 2, "spins": "opposed", "J_meV": -2.9}, {"pair": "Mn–Mn", "distance_Å": 7.68, "neighbours": 8, "spins": "opposed", "J_meV": -1.1}]}, "structure": {"cell": {"a": 2.935, "c": 7.099}, "sites": [["Ti", "1a", 0, 0, 0], ["Nb", "1a", 0, 0, 0.5043], ["Mn", "1b", 0.5, 0.5, 0.2355], ["Rh", "1b", 0.5, 0.5, 0.7765]], "relaxed_in": "r²SCAN", "starting_structure": "a calculated one from the Alexandria database"}, "ground_state": {"method": "r²SCAN", "program": "dft", "energy_above_hull_meV_per_atom": 89, "magnetic_order": "antiferromagnetic"}, "notes_on_the_results": {"notes": ["In this calculation it is a metal. The moments on Ti (0.75 μB) and Nb (0.29 μB) count as induced, and not as spins. Induced moments are by Hirshfeld's partitioning.", "All of one atom's couplings add up to: Mn +413 meV. In such a sum each counts as positive where it favours this order. The model fades them out between 12 and 24 Å, and each sum is of the faded ones, though the chief couplings are given whole. In the model, parallel spins lie 22 meV per spin above this order, with the structure held.", "In the model this order is stable against every small turn, so no spiral, canting or other order lies lower.", "The magnons are from linear spin-wave theory without anisotropy. The higher magnons would be broadened by the electrons' spin flips.", "The response is on a k-mesh of 784 points, with a smearing of 0.1 eV.", "A metal's distant couplings converge slowly. In our test on 142 metals of up to 16 atoms, by the force theorem, a k-mesh 1.5 times as fine, with the couplings faded out by 36 Å, changed the mean-field temperature by a median 1%. It changed those stiffnesses and magnon speeds that we would give as values by a median 3%, and one in ten by over 14%, and it reversed the order's stability against small turns in 9 of the metals."]}, "run_times": {"this_property": ["r²SCAN single point (8 atoms, 128 k-points, spin-polarised, light settings): 10 s on 4 vCPUs (AMD EPYC).", "r²SCAN single point with exchange couplings (8 atoms, 784 k-points, spin-polarised): 5.5 min on 8 vCPUs (Intel Xeon).", "UppASD, classical Heisenberg Monte Carlo temperature scan with the model's ground state and spin waves (2 spins and 962 couplings per cell, supercells of some thousands of spins): 9.6 min on 2 vCPUs (AMD EPYC).", "Together these used 64 vCPU-minutes."]}}